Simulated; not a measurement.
{"defect": "a vacancy of O", "passivant": "N", "place": "0.3 Å into the Si from interface 1, Si(001) under SiO₂", "stack": "SiO₂ on Si(001) (model 3)", "series": ["the passivants of one O vacancy (at O208, a vacancy of O) in a stack of SiO₂ on Si(001) (model 3), by the passivant", "N at the O vacancy of amorphous SiO₂ in a stack of SiO₂ on Si(001) (model 3), by its depth at interface 1, Si(001) under SiO₂", "N, at the vacancy that O208 leaves in a stack of SiO₂ on Si(001) (model 3), and in stacks of the same bonding, by the channel's share of Ge"], "model": "The clean cell has 208 atoms and is 10.9 × 10.9 Å in the plane. It repeats 18 Å of Si and 12 Å of amorphous SiO₂, with no vacuum. In the plane the Si has r²SCAN's lattice constant (a = 5.444 Å). The film is one small, fully bonded network of about 2.2 g/cm³, which stands in for the glass. The channel's atoms with one, two and three bonds to O number 2, 5 and 2 at interface 1, and 2, 5 and 0 at interface 2. The cell is one of 48 networks that were annealed by switching bonds under a model of springs, with six H atoms on chosen sorts of site. The learned potential PET-MAD relaxed the lowest, and r²SCAN chose among eight for a low energy, a clean gap, a small field in the channel and a usual density. The cell was aged until 47 anneals and pushes with PET-MAD proposed nothing that r²SCAN put 0.01 eV lower. r²SCAN then relaxed its atoms and its period. A real interface has many local structures, and this is only one. The disorder of so small a cell leaves a built-in field of about 0.5 V/nm in the film, in HSE06, which shifts its levels with depth.", "method": "Plane-wave PAW DFT in our DFT code, with waves that fade out about a cutoff of 510 eV and end at 561, the one k-point (¼, ¼, ¼) and 0.01 eV of Gaussian smearing. The meta-GGA r²SCAN and the screened hybrid HSE06 each relaxed all the atoms, at a fixed lattice. The learned potential PET-MAD, which knows no charge, relaxed 46 starts of the bare defect and 48 with the passivant, and proposed their forms. Rough neutral single points, and then the relaxed states' orbitals, suggested which charges could be stable with the Fermi level between about -1.6 and 2.7 eV on HSE06's scale below. No charge past ±4 was tried, nor past ±2 in a cell that differs from the clean one only by an O atom or an added H. r²SCAN relaxed the likeliest forms, and any that were built by rule, with the charge +2, +1 or 0 when bare and +1, 0 or −1 with the passivant. In each charge that the bare defect or the passivated one held, it also relaxed any new form among the lowest two that another learned potential found from those forms and 32 or more distortions. For the bare and the passivated defect that search had two rounds, whose starts and forms are counted together, repeats included. The second had more and other distortions, and handed up to twice as many forms to r²SCAN. HSE06 relaxed the lowest of them, and further starts. Each charge's lowest state was then solved again with a free spin and a search for lower electronic states. A charge counts only if it stays at the defect, and its periodic images are removed by this study's own solution of Komsa and Pasquarello's model for layered dielectrics. The single points are only of the charges that HSE06 holds. So small a cell can't show a shallow level. A layer's band edges are calculated apart, in the same functional on a k-mesh, and lined up by the potential at its inner atoms. They are the bulk material's, and lack a thin layer's confinement, though a monolayer's are those of the lone sheet. A crystal's have r²SCAN's shift from spin–orbit coupling, which nothing else has, and a glass's lie in the tails of its bands. No energy has vibrations or temperature.", "known_errors": "Against 10 measured activation energies of H₂'s reaction with dangling bonds and of the H's loss, with zero-point terms, HSE06 was 0.35 eV off on average (16% of their size). That missed our marks, but beat predicting no change between like cases. The others' mean misses were: HISS 0.36 eV (17%), r²SCAN 0.39 eV (18%). At the Si and Ge of a channel, its barriers counted from H₂ in the gas were on average 0.33 eV too low (21%), and its energies to free an H atom 0.48 eV too high (18%). Some of the measured barriers count from H₂ dissolved in the oxide, which could move that first error by 0.1 eV (6%) either way. Those are all in Si, SiGe, SiC or SiO₂, and no other material's, passivant's or step's energy was checked. r²SCAN's anharmonic X–H stretches were on average 2.6% from 12 measured ones, some of them on free surfaces. That failed our check, as it did no better between like cases than predicting no change. Against 10 measured levels of dangling bonds at Si and SiC under SiO₂, HSE06 was 0.58 eV off on average (28% of the gap). That failed our check, as it did no better between like cases than predicting no change. On Si its +1/0 levels were on average 0.31 eV too low (28%), and its 0/−1 levels 0.13 eV too high (12%). On SiC those of a C adatom over a second-layer C, which may not be the measured centre, were 2.01 eV too high (62%). Against 46 measured levels of main-group defects in bulk crystals, placed in the middle of such stacks' channels, HSE06 gave a value for 43, and was 0.13 eV off on average (7% of the gap). That missed our marks, but beat predicting no change between like cases. Against 24 measured levels of transition metals placed likewise, HSE06 was 0.18 eV off on average (13% of the gap). That passed our check. Against 9 measured levels in insulators, which are less surely assigned, HSE06 gave a value for 7, and was 0.54 eV off on average (8% of the insulator's calculated gap), mostly too low. That missed our marks, but beat predicting no change between like cases. Against 36 measured valence offsets at insulators, HSE06 was 0.73 eV off on average (36% of their size), mostly too low. That missed our marks, but beat predicting no change between like cases. HSE06's isotropic hyperfine couplings were a median of 22% from 9 measured ones. That missed our marks, but beat predicting no change between like cases. This stack's HSE06 barrier for holes from Si into amorphous SiO₂, as a mean over its interfaces, is 0.69 eV (15%) under the median of 4 laboratories' measurements. This stack's HSE06 barrier for electrons from the valence edge of Si into amorphous SiO₂, as a mean over its interfaces, is 0.55 eV (13%) under the median of 2 laboratories' measurements. A 4×4 k-mesh moved r²SCAN's formation energies of seven defects by up to 0.03 eV (about 1%) in a stack on Si that is 12 Å wide, and a Si vacancy's by 0.18 eV (about 5%) in one of 11 Å. The search for forms had one round unless the method says two, and it can miss a lower one, above all in a glass. After one round, a harder search put some charge over 0.1 eV lower in r²SCAN in 18 of 70 random defects, by 0.55 eV on average (19% of those formation energies) and up to 1.3. After two, a third round did so in 8 of 50 others, by 0.47 eV on average (23% of those formation energies) and up to 1.0. A state with fewer than two unpaired electrons had our DFT code's light search for lower electronic states, and its standard one lowered none of 180 such states. In 139 defects, VASP's r²SCAN levels on the same structures differed by 0.02 eV on average (0.8% of the first layer's HSE06 gap). In 73 cases drawn at random, a wider search from another seed found a passivated form over 0.1 eV lower in r²SCAN for 21, by up to 3.44 eV (74% of its binding energy). In 69 cases, VASP's r²SCAN binding energy on the same structures differed by 0.03 eV on average (0.5%).", "notes": ["Bare: Other charges were tried only in r²SCAN, which gave none that HSE06 took up. This cell can't show a shallow level.", "With the passivant: In HSE06 these atoms have left their sites in the clean stack, by up to 2.2 Å: in charge +1, N209. The energies and levels of such a charge include that rearrangement.", "With the passivant: In charge +1 it lies 1.8 Å into the Si from interface 1, Si(001) under SiO₂."], "conventions": "Edges, levels and orbitals count from each functional's own valence edge of Si, where that layer comes nearest to the bare defect. A built-in field makes that edge vary with depth, which moves any energy that changes the charge. A binding energy is what it takes to remove the passivant, and a reaction energy is negative where passivation gives energy off. An energy at an edge or at mid-gap has the Fermi level there in Si, and each defect in its lowest held charge. Atoms keep their numbers in the clean stack, added ones follow those, and z runs across the layers. Each near atom is at its periodic image nearest the defect, so a bond may cross the cell's edge. An IAO charge is an atom's charge in our DFT code's intrinsic atomic orbitals.", "band_edges_eV": {"HSE06": {"Si": {"valence": 0.0, "conduction": 1.13}, "amorphous SiO₂": {"valence": -3.43, "conduction": 4.05}}, "HISS": {"Si": {"valence": 0.0, "conduction": 1.41}, "amorphous SiO₂": {"valence": -3.92, "conduction": 4.62}}, "TASK": {"Si": {"valence": 0.0, "conduction": 1.0}, "amorphous SiO₂": {"valence": -3.24, "conduction": 5.26}}, "r²SCAN": {"Si": {"valence": 0.0, "conduction": 0.76}, "amorphous SiO₂": {"valence": -2.85, "conduction": 3.52}}, "G₀W₀ from HSE06, in the bulk crystal, on HSE06's scale, with no like correction to the defect's levels": {"known_error": "G₀W₀'s edges aren't shown to be better than the hybrids'. It has no vertex terms or vibrations, its gap of Si is 1.41 eV, or 26% over the 1.12 measured at room temperature, and a start from r²SCAN made seven crystals' gaps 6 to 15% narrower.", "Si": {"valence": -0.55, "conduction": 0.86}}}, "binding_energy_eV": {"against a free N atom": {"with both in charge 0": {"HSE06": 5.52, "HISS": 5.45, "r²SCAN": 5.76}, "at the valence edge": {"HSE06": 6.27, "HISS": 6.44, "r²SCAN": 6.08}, "at mid-gap": {"HSE06": 5.71, "HISS": 5.73, "r²SCAN": 5.94}, "at the conduction edge": {"HSE06": 6.28, "HISS": 6.34, "r²SCAN": 6.32}}}, "reaction_energy_at_mid-gap_eV": {"exchanging atoms with N₂ molecules": {"HSE06": -0.81, "HISS": -1.04, "r²SCAN": -1.15}, "from NH₃, giving off 3/2 H₂": {"HSE06": 0.3, "HISS": 0.18, "r²SCAN": -0.16}}, "effect on the gap of Si": {"bare, it is neutral across the gap; with the passivant, it has a deep level in the gap": ["HSE06", "HISS", "TASK", "r²SCAN"]}, "lowest_held_charges_as_the_Fermi_level_rises_through_that_gap": {"bare": {"HSE06": ["0"], "HISS": ["0"], "TASK": ["0"], "r²SCAN": ["0"]}, "passivated": {"HSE06": ["+1", "−1"], "HISS": ["+1", "−1"], "TASK": ["+1", "−1"], "r²SCAN": ["+1", "−1"]}}, "charge_transition_levels_eV": {"bare": "No deep level was found.", "passivated": {"+1/0, which are never the lowest together in HSE06": {"HSE06": 0.75, "HISS": 0.99, "TASK": 0.27, "r²SCAN": 0.33}, "+1/−1": {"HSE06": 0.56, "HISS": 0.75, "TASK": 0.21, "r²SCAN": 0.26}, "0/−1, which are never the lowest together in HSE06": {"HSE06": 0.37, "HISS": 0.52, "TASK": 0.15, "r²SCAN": 0.2}}}, "agreement_of_the_functionals": {"spread_of_the_binding_energy_at_mid-gap": "0.23 eV, or 4% of HSE06's binding energy", "all_give_the_reaction_with_the_elements_one_sign": true}, "bare_at_mid-gap_in_HSE06": [{"charge": "0", "net_spin_moment_mu_B": 0, "atoms": [{"atom": "Si99", "bonds_angstrom": {"O190": 1.658, "Si92": 2.367, "Si91": 2.371, "Si98": 2.606}, "bond_angles_degrees": [98.3, 104.6, 105.4, 108.0, 110.7, 127.7], "iao_charge": 0.57, "iao_charge_in_the_clean_stack": 1.09}, {"atom": "Si98", "bonds_angstrom": {"O203": 1.659, "Si95": 2.289, "Si90": 2.323, "Si99": 2.606}, "bond_angles_degrees": [96.8, 102.0, 106.9, 109.7, 112.5, 128.9], "iao_charge": 0.56, "iao_charge_in_the_clean_stack": 1.06}], "distances_across_the_defect_angstrom": {"Si99–Si98": 2.61}, "new_bonds_angstrom": {"Si98–Si99": 2.61}, "largest_move_of_a_host_atom_angstrom": {"within 5 Å": 0.27, "beyond": 0.21}, "included_correction_for_periodic_images_eV": 0.0}], "passivated_in_HSE06": [{"charge": "+1", "net_spin_moment_mu_B": 0, "atoms": [{"atom": "N209", "bonds_angstrom": {"Si98": 1.708, "Si90": 1.741, "Si95": 1.777}, "bond_angles_degrees": [96.8, 120.9, 142.1], "iao_charge": -1.09}, {"atom": "Si95", "bonds_angstrom": {"N209": 1.777, "Si84": 2.339, "Si85": 2.365, "Si103": 2.537}, "bond_angles_degrees": [96.7, 104.5, 106.4, 111.4, 113.5, 122.9], "iao_charge": 0.43, "iao_charge_in_the_clean_stack": -0.11}, {"atom": "Si98", "bonds_angstrom": {"O203": 1.621, "N209": 1.708, "O108": 1.814, "Si99": 2.513}, "bond_angles_degrees": [88.0, 100.4, 103.1, 103.9, 111.2, 138.0], "iao_charge": 1.27, "iao_charge_in_the_clean_stack": 1.06}], "new_bonds_angstrom": {"Si90–N209": 1.74, "Si95–N209": 1.78, "Si98–Si99": 2.51, "Si98–O108": 1.81, "Si98–N209": 1.71}, "broken_bonds_angstrom": {"Si95–Si98": 3.03}, "largest_move_of_a_host_atom_angstrom": {"within 5 Å": 1.04, "beyond": 0.4}, "included_correction_for_periodic_images_eV": 0.08}, {"charge": "0", "net_spin_moment_mu_B": 1, "atoms": [{"atom": "N209", "bonds_angstrom": {"Si98": 1.638, "Si99": 1.648}, "bond_angles_degrees": [144.9], "iao_charge": -0.97}], "new_bonds_angstrom": {"Si98–N209": 1.64, "Si99–N209": 1.65}, "largest_move_of_a_host_atom_angstrom": {"within 5 Å": 0.14, "beyond": 0.1}, "hirshfeld_spins": {"N209": 0.3, "Si95": 0.1, "Si90": 0.09, "Si98": 0.08}, "hyperfine_couplings_MHz": [{"atom": "Si90", "isotope": "Si-29", "isotropic": -78.2, "principal_values": [-109.7, -63.1, -61.9]}, {"atom": "Si95", "isotope": "Si-29", "isotropic": -34.7, "principal_values": [-72.2, -16.4, -15.5]}, {"atom": "Si98", "isotope": "Si-29", "isotropic": 51.9, "principal_values": [42.9, 54.9, 57.8]}, {"atom": "Si92", "isotope": "Si-29", "isotropic": -37.0, "principal_values": [-52.9, -29.2, -28.8]}], "localised_orbitals": [{"eV": 0.42, "spin": "down", "filling": 0.0, "share_on_the_near_atoms": 0.72, "largest_shares": {"N209": 0.25, "Si95": 0.1, "Si90": 0.09, "Si98": 0.07}}], "included_correction_for_periodic_images_eV": 0.0}, {"charge": "−1", "net_spin_moment_mu_B": 0, "atoms": [{"atom": "N209", "bonds_angstrom": {"Si99": 1.629, "Si98": 1.637}, "bond_angles_degrees": [137.7], "iao_charge": -1.13}], "new_bonds_angstrom": {"Si98–N209": 1.64, "Si99–N209": 1.63}, "largest_move_of_a_host_atom_angstrom": {"within 5 Å": 0.15, "beyond": 0.11}, "localised_orbitals": [{"eV": 0.36, "spin": "both", "filling": 1.0, "share_on_the_near_atoms": 0.68, "largest_shares": {"N209": 0.21, "Si95": 0.09, "Si90": 0.08, "Si98": 0.07}}], "included_correction_for_periodic_images_eV": 0.06, "near_atoms_angstrom": {"N209": [0.04, 0.04, 0.13], "Si99": [-1.19, 0.95, -0.45], "Si98": [1.2, -0.95, -0.46], "O190": [-2.01, 1.72, 0.75], "O203": [2.1, -1.68, 0.7], "Si90": [0.07, -2.61, -1.62], "O108": [-0.66, -3.07, -0.16], "Si92": [-0.22, 2.55, -1.88], "Si95": [2.75, 0.11, -1.74], "Si91": [-2.77, -0.18, -1.8], "O200": [1.8, 1.91, 2.17], "Si84": [1.27, 1.27, -3.17], "Si81": [-1.44, -1.55, -3.14], "Si105": [2.35, 2.91, 0.98], "Si100": [0.98, 4.0, -0.53], "Si103": [3.89, 1.49, -0.14], "Si97": [-2.18, -3.61, -0.18]}}], "higher_forms_with_the_passivant": {"charge +1": {"HSE06": [{"eV_higher": 0.13, "net_spin_moment_mu_B": 0, "new_bonds_angstrom": {"Si90–O107": 1.88, "Si95–N209": 1.88, "Si98–O108": 1.66, "Si98–N209": 1.73, "Si99–N209": 1.81}, "broken_bonds_angstrom": {"Si90–O108": 2.9, "Si95–Si98": 2.94}}], "r²SCAN": [{"eV_higher": 0.06, "net_spin_moment_mu_B": 0, "new_bonds_angstrom": {"Si90–O107": 1.88, "Si95–N209": 1.89, "Si98–O108": 1.67, "Si98–N209": 1.73, "Si99–N209": 1.82}, "broken_bonds_angstrom": {"Si90–O108": 2.91, "Si95–Si98": 2.94}}, {"eV_higher": 0.49, "net_spin_moment_mu_B": 0, "new_bonds_angstrom": {"Si81–Si98": 2.33, "Si82–O108": 1.87, "Si90–Si95": 2.25, "Si90–O203": 1.6, "Si90–N209": 1.72, "Si97–Si98": 2.28, "Si98–O108": 1.76, "Si98–N209": 1.76, "Si99–N209": 1.77}, "broken_bonds_angstrom": {"Si81–Si90": 4.09, "Si82–Si90": 3.53, "Si95–Si98": 4.31, "Si97–O108": 3.54, "Si98–O203": 3.48}}, {"eV_higher": 0.86, "net_spin_moment_mu_B": 0, "new_bonds_angstrom": {"Si90–O107": 1.85, "Si98–N209": 1.59, "Si99–N209": 1.66}, "broken_bonds_angstrom": {"Si90–Si98": 3.6}}, {"eV_higher": 0.95, "net_spin_moment_mu_B": 0, "new_bonds_angstrom": {"Si90–N209": 1.86, "Si98–N209": 1.67, "Si99–N209": 1.76}, "broken_bonds_angstrom": {"Si82–Si90": 2.76}}, {"eV_higher": 1.17, "net_spin_moment_mu_B": 0, "new_bonds_angstrom": {"Si92–N209": 1.88, "Si98–N209": 1.81, "Si99–N209": 1.67}}]}, "charge 0": {"HSE06": [{"eV_higher": 0.05, "net_spin_moment_mu_B": 1, "new_bonds_angstrom": {"Si90–N209": 1.73, "Si95–N209": 1.79, "Si98–Si99": 2.51, "Si98–O108": 1.66, "Si98–N209": 1.72}, "broken_bonds_angstrom": {"Si90–Si98": 2.92, "Si90–O108": 3.09, "Si95–Si98": 3.09}}], "r²SCAN": [{"eV_higher": 0.15, "net_spin_moment_mu_B": 1, "new_bonds_angstrom": {"Si90–N209": 1.74, "Si95–N209": 1.79, "Si98–Si99": 2.51, "Si98–O108": 1.66, "Si98–N209": 1.73}, "broken_bonds_angstrom": {"Si90–Si98": 2.92, "Si90–O108": 3.09, "Si95–Si98": 3.1}}, {"eV_higher": 0.46, "net_spin_moment_mu_B": 1, "new_bonds_angstrom": {"Si90–N209": 1.74, "Si95–N209": 1.77, "Si98–Si99": 2.51, "Si98–N209": 1.74}, "broken_bonds_angstrom": {"Si90–Si98": 3.0, "Si95–Si98": 2.65}}, {"eV_higher": 0.51, "net_spin_moment_mu_B": 1, "new_bonds_angstrom": {"Si98–O108": 1.67, "Si98–N209": 1.64, "Si99–N209": 1.65}, "broken_bonds_angstrom": {"Si90–O108": 3.05, "Si95–Si98": 3.24}}, {"eV_higher": 0.58, "net_spin_moment_mu_B": 1, "new_bonds_angstrom": {"Si90–N209": 1.82, "Si98–N209": 1.73, "Si99–N209": 1.72}, "broken_bonds_angstrom": {"Si82–Si90": 3.29}}]}, "charge −1": {"HSE06": [{"eV_higher": 0.15, "net_spin_moment_mu_B": 0, "new_bonds_angstrom": {"Si90–Si95": 2.56, "Si98–O108": 1.67, "Si98–N209": 1.63, "Si99–N209": 1.63}, "broken_bonds_angstrom": {"Si90–O108": 3.21, "Si95–Si98": 3.36}}], "r²SCAN": [{"eV_higher": 0.1, "net_spin_moment_mu_B": 0, "new_bonds_angstrom": {"Si90–Si95": 2.57, "Si98–O108": 1.67, "Si98–N209": 1.64, "Si99–N209": 1.63}, "broken_bonds_angstrom": {"Si90–O108": 3.21, "Si95–Si98": 3.37}}, {"eV_higher": 0.62, "net_spin_moment_mu_B": 0, "new_bonds_angstrom": {"Si90–Si97": 2.36, "Si98–O108": 1.65, "Si98–N209": 1.63, "Si99–N209": 1.64}, "broken_bonds_angstrom": {"Si90–Si98": 2.88, "Si97–O108": 3.43}}, {"eV_higher": 1.05, "net_spin_moment_mu_B": 0, "new_bonds_angstrom": {"Si90–O203": 1.62, "Si98–Si123": 2.41, "Si98–N209": 1.65, "Si99–N209": 1.64}, "broken_bonds_angstrom": {"Si90–Si98": 2.91, "Si123–O203": 3.07}}]}}, "run_times": ["r²SCAN relaxation in our DFT code, 13 runs (207 to 208 atoms): 37 to 337 s each on 16 vCPUs (AMD EPYC, Intel Xeon).", "search of the defect's forms with the learned potential PET-MAD, 4 runs (207 to 208 atoms): 182 to 306 s each on 16 vCPUs (AMD EPYC, Intel Xeon).", "r²SCAN single point with a search for lower states in our DFT code, 2 runs (207 to 208 atoms): 67 to 87 s each on 16 vCPUs (AMD EPYC).", "r²SCAN rough single points on the proposed forms in our DFT code, 6 runs (207 to 208 atoms): 43 to 105 s each on 16 vCPUs (AMD EPYC, AMD EPYC 9755, Intel Xeon).", "relaxations with a learned potential, and not DFT, 8 runs (207 to 208 atoms): 5 to 18 s each on one shared H100.", "HSE06 relaxation in our DFT code, 2 runs (207 to 208 atoms): 10 to 17 s each on one H200.", "HSE06 single point with a search for lower states in our DFT code, 2 runs (207 to 208 atoms): 24 to 27 s each on one H200.", "HISS single point with a search for lower states in our DFT code, 2 runs (207 to 208 atoms): 39 to 50 s each on one H200.", "TASK single point with a search for lower states in our DFT code, 2 runs (207 to 208 atoms): 72 to 76 s each on 16 vCPUs (AMD EPYC).", "r²SCAN relaxation in our DFT code, 24 runs (208 atoms): 10 to 16 s each on one H100.", "r²SCAN single point with a search for lower states in our DFT code, 3 runs (208 atoms): 10 to 11 s each on one H100.", "HSE06 relaxation in our DFT code, 7 runs (208 atoms): 13 to 24 s each on one H100.", "HSE06 single point with a search for lower states in our DFT code, 3 runs (208 atoms): 27 to 30 s each on one H100.", "HISS single point with a search for lower states in our DFT code, 3 runs (208 atoms): 40 to 41 s each on one H100.", "TASK single point with a search for lower states in our DFT code, 3 runs (208 atoms): 10 to 12 s each on one H100."]}